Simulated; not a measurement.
{"formula": "Li2BeGeSe4", "space_group": "I-4", "property": "electric field gradients and quadrupole couplings", "method": {"name": "r²SCAN", "program": "dft", "known_error": "In our tests on 74 crystals, 83 quadrupole couplings of various elements lay typically 10% from the measured ones, and within 25% four times in five, though small ones can be far off."}, "notes": ["The gradients are for atoms at rest. Vzz is the tensor's principal value of largest size. A coupling is the size of eQVzz/h, for the isotope's tabulated quadrupole moment Q (Stone, IAEA, INDC(NDS)-0833, 2021). A site's number counts its element's sites in the structure's order.", "The remaining notes are on the crystal's structure and ground state.", "The gap in r²SCAN is typically 20 to 30% too narrow, by our tests."], "values": {"sites": {"Li1": {"Vzz_1e21_V_per_m2": 0.088, "asymmetry": 0.0, "Vzz_axis": "along c", "isotope": "7Li", "quadrupole_coupling_size_MHz": 0.086, "highest_NQR_line_MHz": 0.043}, "Li2": {"Vzz_1e21_V_per_m2": 0.097, "asymmetry": 0.0, "Vzz_axis": "along c", "isotope": "7Li", "quadrupole_coupling_size_MHz": 0.094, "highest_NQR_line_MHz": 0.047}, "Be": {"Vzz_1e21_V_per_m2": 0.044, "asymmetry": 0.0, "isotope": "9Be", "quadrupole_coupling_size_MHz": 0.057, "highest_NQR_line_MHz": 0.028}, "Ge": {"Vzz_1e21_V_per_m2": 0.17, "asymmetry": 0.0, "isotope": "73Ge", "quadrupole_coupling_size_MHz": 0.807, "highest_NQR_line_MHz": 0.134}, "Se": {"Vzz_1e21_V_per_m2": 34.7, "asymmetry": 0.4}}}, "structure": {"cell": {"a": 5.821, "c": 10.22}, "sites": [["Li", "2a", 0, 0, 0], ["Li", "2c", 0, 0.5, 0.25], ["Be", "2b", 0, 0, 0.5], ["Ge", "2d", 0, 0.5, 0.75], ["Se", "8g", 0.2148, 0.2436, 0.6176]], "relaxed_in": "r²SCAN", "starting_structure": "a calculated one, made by putting other elements into a structure from the Materials Project or the Crystallography Open Database and relaxing it with the learned potential PET-OMat"}, "ground_state": {"method": "r²SCAN", "program": "dft", "energy_above_hull_meV_per_atom": 0, "magnetic_order": "none"}, "run_times": {"this_property": ["r²SCAN single point with electric field gradients (8 atoms, 245 k-points): 18 s on 4 vCPUs (Intel Xeon)."]}}